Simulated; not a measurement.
{"fragment": "Ru(cyclo[C(CH2CH3)CCHCHCH])(EtCp)", "formula": "RuC14H17", "abbreviations": {"EtCp": "ethylcyclopentadienyl, C7H9"}, "face": "Ru(10-15)", "about": "Part of a network of reactions for the thermal atomic layer deposition of Ru on itself. The slab was cut from the crystal at rev-vdW-DF2's lattice (a = 2.711, c = 4.276 Å), and is 7.2 Å thick, with its lowest 50% of atoms held. It has narrow (0001) terraces, between steps of both close-packed sorts. In rev-vdW-DF2's tests of this slab with Cl, CO and an adatom, a finer k-mesh than the energies' moved an energy of adsorption by up to 0.01 eV (0.6%), a wider cell (where the site was the same) by 0.01 eV (0.6%), and more held layers by 0.13 eV (7.0%), where the percentages are of those energies' mean size.", "method": "Plane-wave PAW DFT. rev-vdW-DF2 made the structures and vibrations, from starts that learned potentials proposed, and r²SCAN+rVV10, optB88-vdW and RPBE are single points on those structures. optB88-vdW is close kin to rev-vdW-DF2, so their agreement shows little, and RPBE has no dispersion, so it binds large fragments too weakly. A star marks what is adsorbed. Each fragment is alone in its cell on a clean face, where a film that grows is crowded and rough. Energies are electronic, with no zero-point energy unless they say so. The slab is Ru100, with its lowest 50 atoms held, in a cell of 1.69 nm² by 25 Å, with a dipole correction. Its k-mesh is 2×2 shifted for structures and 2×2 shifted for energies, which are extrapolated from a Gaussian smearing of 0.2 eV. Each energy had a search for lower electronic states. rev-vdW-DF2's also tested for a magnet, and the other methods have spin only where it found one. Free molecules and solids were relaxed in rev-vdW-DF2 too, in cells and meshes of their own, and each method has one cutoff for them and the slab. Atoms count as bonded within 1.22 times the sum of their covalent radii plus 0.1 Å, and hollows of different stacking aren't told apart. Wavenumbers are with the slab held still, so by the reduced mass the stretch of a bond to one of its atoms is too low, by up to about half where that atom is much the lighter.", "search": "The learned potential PET-MAD relaxed 112 starts, which were made by docking it at random sites. It then tried 96 changes to the lowest. Another learned potential relaxed 144 more starts. DFT relaxed 4 of the proposed structures.", "known_errors": ["Against 9 binding energies of H, O and small molecules on Ru, Rh and Ir, derived from measurements, the mean absolute error was 0.33 eV (29% of the mean size) in rev-vdW-DF2, 0.49 (43%) in r²SCAN+rVV10, 0.33 (29%) in optB88-vdW and 0.29 (25%) in RPBE. In rev-vdW-DF2, all of them were too strong. RPBE's error is mostly that of NH₃ and two alkanes, which it binds too weakly or not at all. In rev-vdW-DF2, 7 differences between them of over 0.2 eV (0.61 on average) were 25% off, and 100% had the right sign. So rev-vdW-DF2 missed our pass mark (0.2 eV and 25%, with differences under 50% off and 85% right in sign). Trends between faces are barely tested. No measured case had a halogen, a precursor or a large ligand, or was on Mo or a compound.", "In all 26 whole reactions that were checked against tabulated enthalpies (of metal halides, carbonyls and RuO₄), all four methods put the way from the gaseous precursor to the film too far uphill, by a mean 1.6 to 1.9 eV a molecule (47% to 57% of the mean size). Their spread doesn't show this error, and how it's shared among the steps is unknown.", "A random 75 early fragments were searched again, about three times as hard and from another seed. In rev-vdW-DF2 that found a state over 0.1 eV lower (3% of a mean formation energy) in 6 of them, by at most 0.8 eV. The larger ones among them had had about 50 to 65 starts on PET-MAD, where later ones have 112."], "first_starts_that_became_something_else_on_PET-MAD": {"Ru(cyclo[C(CH2CH3)CCCHCH])(EtCp)* + H*": 5, "Ru(cyclo[C(CH2CH3)CCHCHCH])(cyclo[C(CH2CH3)CHCCHCH])* + H*": 2, "Ru([CH3][CH2][C]1[CH][CH][CH]([C]2[CH][CH][CH][C]2[CH2][CH3])[CH]1)*": 1, "Ru(cyclo[C(CH2CH3)CCHCHCH])(CH3CH2C(CH)CHCHCH)*": 1, "others": 5}, "formation_energy_eV": {"reaction": "Ru(solid) + 14 CH4(g) → Ru(cyclo[C(CH2CH3)CCHCHCH])(EtCp)* + 19.5 H2(g)", "rev-vdW-DF2": 9.38, "r²SCAN+rVV10": 10.61, "optB88-vdW": 9.54, "RPBE": 14.45, "range": "5.07 eV, 46% of their mean size (1.23 eV without RPBE)", "signs": "agree"}, "in_rev-vdW-DF2": {"bonded": "Ru to 5 Ru; C to 1 Ru (×9)", "bonds_to_the_slab_Å": {"Ru1–Ru(s)": [2.54, 2.54, 2.56, 2.67, 2.73], "C9–Ru(s)": [2.38], "C12–Ru(s)": [2.36], "C14–Ru(s)": [2.24], "C16–Ru(s)": [2.2], "C25–Ru(s)": [2.18], "C26–Ru(s)": [2.29], "C27–Ru(s)": [2.15], "C29–Ru(s)": [2.35], "C31–Ru(s)": [2.35]}, "own_bonds_Å": {"C2–C6": 1.52, "C6–C9": 1.51, "Ru1–C10": 2.13, "C9–C10": 1.47, "C10–C12": 1.46, "C12–C14": 1.44, "C9–C16": 1.44, "C14–C16": 1.48, "C18–C22": 1.54, "C22–C25": 1.51, "Ru1–C26": 2.23, "C25–C26": 1.5, "C26–C27": 1.48, "C27–C29": 1.47, "C25–C31": 1.45, "C29–C31": 1.44}, "bader_charge_e": -0.73, "bader_charges_e": {"Ru1": 0.3, "C2": 0.02, "C6": 0.06, "C9": -0.1, "C10": -0.14, "C12": -0.12, "C14": -0.12, "C16": -0.14, "C18": 0.04, "C22": 0.04, "C25": -0.11, "C26": -0.32, "C27": -0.14, "C29": -0.14, "C31": -0.14}, "work_function_eV": {"clean": 4.87, "with_it": 3.98}, "d_band_centre_of_the_bonded_atoms_when_clean_eV": -1.44, "largest_move_of_a_slab_atom_Å": 0.1, "wavenumbers_cm-1": "51 71 79 90 92 108 118 128 134 149 173 177 196 208 221 226 235 261 284 322 326 371 389 400 409 574 582 588 594 628 641 685 732 735 740 753 758 764 778 783 819 831 851 859 931 946 949 955 963 971 1005 1023 1024 1029 1043 1051 1132 1155 1172 1173 1218 1234 1261 1270 1283 1288 1303 1305 1329 1338 1354 1357 1376 1387 1393 1432 1435 1437 1446 2564 2716 2888 2914 2937 2946 2992 3012 3017 3035 3053 3066 3069 3074 3086 3090 3108", "poses_and_their_eV_above_it_on_the_structures_mesh": [["Ru to 5 Ru; C to 1 Ru (×9)", 0.0], ["Ru to 5 Ru; C to 1 Ru (×9); H to 1 Ru", 0.05], ["Ru to 5 Ru; C to 1 Ru (×7); H to 1 Ru", 0.07], ["Ru to 5 Ru; C to 1 Ru (×9)", 0.65]], "structure_Å": "Ru1 0.00 0.00 0.61; C2 1.37 -2.66 2.76; H3 0.58 -2.37 3.47; H4 0.90 -2.76 1.76; H5 1.74 -3.66 3.05; C6 2.50 -1.65 2.73; H7 3.35 -2.04 2.12; H8 2.93 -1.54 3.75; C9 2.13 -0.27 2.23; C10 0.86 0.40 2.51; H11 0.17 0.06 3.29; C12 1.06 1.82 2.24; H13 0.38 2.60 2.59; C14 2.43 2.05 1.88; H15 2.96 2.98 2.04; C16 3.11 0.73 1.87; H17 4.18 0.62 2.07; C18 -2.32 -1.91 3.85; H19 -1.38 -1.36 3.76; H20 -2.12 -2.90 4.29; H21 -2.98 -1.35 4.53; C22 -2.99 -2.05 2.47; H23 -3.94 -2.59 2.58; H24 -2.29 -2.69 1.85; C25 -3.23 -0.73 1.78; C26 -2.15 0.14 1.20; C27 -2.69 1.51 1.29; H28 -2.05 2.39 1.38; C29 -4.07 1.48 1.80; H30 -4.50 2.31 2.36; C31 -4.38 0.10 2.08; H32 -5.22 -0.23 2.69; Ru(s) -0.63 1.23 -1.53; Ru(s) 0.70 -1.26 -1.50; Ru(s) -1.87 -1.07 -0.73; Ru(s) 1.35 2.20 -0.08; Ru(s) 2.64 -0.14 -0.09; Ru(s) -4.44 -0.98 -0.01; Ru(s) -3.21 1.30 -0.79; Ru(s) -5.65 1.46 0.06"}, "notes_on_the_results": {"doubts": ["It has a ring that lies on the slab, and holds its Ru by only one carbon, so it's well on the way to splitting."]}, "run_times": ["a search for a fragment's poses with the learned potential PET-MAD (132 atoms): 4,238 s on 16 vCPUs (Intel Xeon).", "relaxations with a learned potential, and not DFT (132 atoms): 43 s on one shared H100.", "rev-vdW-DF2 relaxation of a slab, 5 runs (100 to 132 atoms): 60 to 1,759 s each on 16 vCPUs (AMD EPYC, Intel Xeon).", "rev-vdW-DF2 single point on a slab, with a search for lower electronic states, 3 runs (100 to 132 atoms): 44 to 725 s each on 16 vCPUs (AMD EPYC).", "r²SCAN+rVV10 single point on a slab, with a search for lower electronic states, 2 runs (100 to 132 atoms): 226 to 980 s each on 16 vCPUs (AMD EPYC, Intel Xeon).", "optB88-vdW single point on a slab, with a search for lower electronic states, 2 runs (100 to 132 atoms): 54 to 88 s each on 16 vCPUs (AMD EPYC).", "RPBE single point on a slab, with a search for lower electronic states, 2 runs (100 to 132 atoms): 59 to 174 s each on 16 vCPUs (Intel Xeon).", "rev-vdW-DF2 force constants of an adsorbate by finite differences in the DFT code, 6 runs (132 atoms): 1,195 to 3,670 s each on 16 vCPUs (AMD EPYC, Intel Xeon)."]}